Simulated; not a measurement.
{"series": "H on the dangling bonds in a stack of HfO₂ on Ge(001)", "what_changes": "the site", "about": "These values are gathered from the members' own records, and the series may have further members that aren't given here. A pair of members is compared in the methods that have both. The methods disagree on it if two put it in opposite orders, each by more than any stated margin, and it's otherwise too close to tell if one is within that margin. Signs are counted likewise. A percentage is null where the mean size is within the margin. Agreement between methods doesn't show that they're right.", "quantities": [{"quantity": "the binding energy against the free atoms or radicals, in eV, with the Fermi level at mid-gap in Ge", "methods_and_checks": ["Plane-wave PAW DFT, with waves that fade out about a cutoff of 510 eV and end at 561, the one k-point (¼, ¼, ¼) and 0.01 eV of Gaussian smearing. The meta-GGA r²SCAN and the screened hybrid HSE06 each relaxed all the atoms, at a fixed lattice. The learned potential PET-MAD proposed the forms. Each defect is in its lowest held charge, and a group such as OH is whole unless a note says otherwise. A layer's band edges are calculated apart, in the same functional on a k-mesh, and lined up by the potential at its inner atoms. They are the bulk material's, and lack a thin layer's confinement, though a monolayer's are those of the lone sheet. A crystal's have r²SCAN's shift from spin–orbit coupling, which nothing else has, and a glass's lie in the tails of its bands. Against 10 measured activation energies of H₂'s reaction with dangling bonds and of the H's loss, with zero-point terms, HSE06 was 0.35 eV off on average (16% of their size). That missed our marks, but beat predicting no change between like cases. The others' mean misses were: HISS 0.36 eV (17%), r²SCAN 0.39 eV (18%). At the Si and Ge of a channel, its barriers counted from H₂ in the gas were on average 0.33 eV too low (21%), and its energies to free an H atom 0.48 eV too high (18%). Some of the measured barriers count from H₂ dissolved in the oxide, which could move that first error by 0.1 eV (6%) either way. Those are all in Si, SiGe, SiC or SiO₂, and no other material's, passivant's or step's energy was checked. r²SCAN's anharmonic X–H stretches were on average 2.6% from 12 measured ones, some of them on free surfaces. That failed our check, as it did no better between like cases than predicting no change. Against 10 measured levels of dangling bonds at Si and SiC under SiO₂, HSE06 was 0.58 eV off on average (28% of the gap). That failed our check, as it did no better between like cases than predicting no change. On Si its +1/0 levels were on average 0.31 eV too low (28%), and its 0/−1 levels 0.13 eV too high (12%). On SiC those of a C adatom over a second-layer C, which may not be the measured centre, were 2.01 eV too high (62%). Against 46 measured levels of main-group defects in bulk crystals, placed in the middle of such stacks' channels, HSE06 gave a value for 43, and was 0.13 eV off on average (7% of the gap). That missed our marks, but beat predicting no change between like cases. Against 24 measured levels of transition metals placed likewise, HSE06 was 0.18 eV off on average (13% of the gap). That passed our check. Against 9 measured levels in insulators, which are less surely assigned, HSE06 gave a value for 7, and was 0.54 eV off on average (8% of the insulator's calculated gap), mostly too low. That missed our marks, but beat predicting no change between like cases. Against 36 measured valence offsets at insulators, HSE06 was 0.73 eV off on average (36% of their size), mostly too low. That missed our marks, but beat predicting no change between like cases. HSE06's isotropic hyperfine couplings were a median of 22% from 9 measured ones. That missed our marks, but beat predicting no change between like cases. For HfO₂ on Ge(001), the HSE06 barrier for holes from Ge into amorphous HfO₂, as a mean over its interfaces, is 0.86 eV (32%) under the median of 6 laboratories' measurements, which span 0.6 eV. For HfO₂ on Ge(001), the HSE06 barrier for electrons from Ge into amorphous HfO₂, as a mean over its interfaces, is 1.05 eV (53%) over the median of 3 laboratories' measurements. "], "members": [{"member": "a dangling bond on Ge, backed by three Ge, at H107, 0.6 Å into the Ge from interface 2, the lower (001) face of Ge under HfO₂", "note": "At mid-gap HSE06 has the charge −1 when bare, and 0 with the passivant.", "HSE06": 2.74, "HISS": 2.98, "r²SCAN": 2.76}, {"member": "a dangling bond on Ge, backed by three Ge, at H94, 0.4 Å into the Ge from interface 1, the upper (001) face of Ge under HfO₂", "note": "At mid-gap HSE06 has the charge −1 when bare, and 0 with the passivant. Bare: In r²SCAN charge +1 lies 1.03 eV lower, by its relaxation alone, once the defect has moved to a site nearby, which isn't counted here. Bare: In charge −1 the atoms ended in different forms in HSE06 and r²SCAN, so part of their difference is one of structure.", "HSE06": 2.52, "HISS": 2.78, "r²SCAN": 2.61}, {"member": "a dangling bond on Ge, backed by two Ge and one O, at H105, 0.3 Å into the Ge from interface 2, the lower (001) face of Ge under HfO₂", "note": "At mid-gap HSE06 has the charge −1 when bare, and 0 with the passivant.", "HSE06": 2.72, "HISS": 2.97, "r²SCAN": 2.76}], "agreement": {"margin": 0.05, "all methods": {"on_each_member's_sign": {"agree": 3, "disagree": 0}, "on_each_pair's_order": {"agree": 2, "disagree": 0, "too_close_to_tell": 1}}, "HISS against HSE06": {"on_each_member's_sign": {"agree": 3, "disagree": 0}, "on_each_pair's_order": {"agree": 2, "disagree": 0, "too_close_to_tell": 1}, "mean_difference": 0.25, "mean_absolute_difference_as_percent_of_the_mean_size": 9.4, "mean_absolute_difference_in_changes_between_members_as_percent_of_their_mean_size": 9.1}, "r²SCAN against HSE06": {"on_each_member's_sign": {"agree": 3, "disagree": 0}, "on_each_pair's_order": {"agree": 2, "disagree": 0, "too_close_to_tell": 1}, "mean_difference": 0.05, "mean_absolute_difference_as_percent_of_the_mean_size": 1.9, "mean_absolute_difference_in_changes_between_members_as_percent_of_their_mean_size": 31.8}}}, {"quantity": "the energy that passivation takes up, in eV, with atoms exchanged with their elements and the Fermi level at mid-gap in Ge", "methods_and_checks": ["Plane-wave PAW DFT, with waves that fade out about a cutoff of 510 eV and end at 561, the one k-point (¼, ¼, ¼) and 0.01 eV of Gaussian smearing. The meta-GGA r²SCAN and the screened hybrid HSE06 each relaxed all the atoms, at a fixed lattice. The learned potential PET-MAD proposed the forms. Each defect is in its lowest held charge, and a group such as OH is whole unless a note says otherwise. A layer's band edges are calculated apart, in the same functional on a k-mesh, and lined up by the potential at its inner atoms. They are the bulk material's, and lack a thin layer's confinement, though a monolayer's are those of the lone sheet. A crystal's have r²SCAN's shift from spin–orbit coupling, which nothing else has, and a glass's lie in the tails of its bands. Against 10 measured activation energies of H₂'s reaction with dangling bonds and of the H's loss, with zero-point terms, HSE06 was 0.35 eV off on average (16% of their size). That missed our marks, but beat predicting no change between like cases. The others' mean misses were: HISS 0.36 eV (17%), r²SCAN 0.39 eV (18%). At the Si and Ge of a channel, its barriers counted from H₂ in the gas were on average 0.33 eV too low (21%), and its energies to free an H atom 0.48 eV too high (18%). Some of the measured barriers count from H₂ dissolved in the oxide, which could move that first error by 0.1 eV (6%) either way. Those are all in Si, SiGe, SiC or SiO₂, and no other material's, passivant's or step's energy was checked. r²SCAN's anharmonic X–H stretches were on average 2.6% from 12 measured ones, some of them on free surfaces. That failed our check, as it did no better between like cases than predicting no change. Against 10 measured levels of dangling bonds at Si and SiC under SiO₂, HSE06 was 0.58 eV off on average (28% of the gap). That failed our check, as it did no better between like cases than predicting no change. On Si its +1/0 levels were on average 0.31 eV too low (28%), and its 0/−1 levels 0.13 eV too high (12%). On SiC those of a C adatom over a second-layer C, which may not be the measured centre, were 2.01 eV too high (62%). Against 46 measured levels of main-group defects in bulk crystals, placed in the middle of such stacks' channels, HSE06 gave a value for 43, and was 0.13 eV off on average (7% of the gap). That missed our marks, but beat predicting no change between like cases. Against 24 measured levels of transition metals placed likewise, HSE06 was 0.18 eV off on average (13% of the gap). That passed our check. Against 9 measured levels in insulators, which are less surely assigned, HSE06 gave a value for 7, and was 0.54 eV off on average (8% of the insulator's calculated gap), mostly too low. That missed our marks, but beat predicting no change between like cases. Against 36 measured valence offsets at insulators, HSE06 was 0.73 eV off on average (36% of their size), mostly too low. That missed our marks, but beat predicting no change between like cases. HSE06's isotropic hyperfine couplings were a median of 22% from 9 measured ones. That missed our marks, but beat predicting no change between like cases. For HfO₂ on Ge(001), the HSE06 barrier for holes from Ge into amorphous HfO₂, as a mean over its interfaces, is 0.86 eV (32%) under the median of 6 laboratories' measurements, which span 0.6 eV. For HfO₂ on Ge(001), the HSE06 barrier for electrons from Ge into amorphous HfO₂, as a mean over its interfaces, is 1.05 eV (53%) over the median of 3 laboratories' measurements. "], "members": [{"member": "a dangling bond on Ge, backed by three Ge, at H107, 0.6 Å into the Ge from interface 2, the lower (001) face of Ge under HfO₂", "note": "At mid-gap HSE06 has the charge −1 when bare, and 0 with the passivant.", "HSE06": -0.47, "HISS": -0.72, "r²SCAN": -0.43}, {"member": "a dangling bond on Ge, backed by three Ge, at H94, 0.4 Å into the Ge from interface 1, the upper (001) face of Ge under HfO₂", "note": "At mid-gap HSE06 has the charge −1 when bare, and 0 with the passivant. Bare: In r²SCAN charge +1 lies 1.03 eV lower, by its relaxation alone, once the defect has moved to a site nearby, which isn't counted here. Bare: In charge −1 the atoms ended in different forms in HSE06 and r²SCAN, so part of their difference is one of structure.", "HSE06": -0.26, "HISS": -0.51, "r²SCAN": -0.28}, {"member": "a dangling bond on Ge, backed by two Ge and one O, at H105, 0.3 Å into the Ge from interface 2, the lower (001) face of Ge under HfO₂", "note": "At mid-gap HSE06 has the charge −1 when bare, and 0 with the passivant.", "HSE06": -0.46, "HISS": -0.71, "r²SCAN": -0.43}], "agreement": {"margin": 0.05, "all methods": {"on_each_member's_sign": {"agree": 3, "disagree": 0}, "on_each_pair's_order": {"agree": 2, "disagree": 0, "too_close_to_tell": 1}}, "HISS against HSE06": {"on_each_member's_sign": {"agree": 3, "disagree": 0}, "on_each_pair's_order": {"agree": 2, "disagree": 0, "too_close_to_tell": 1}, "mean_difference": -0.25, "mean_absolute_difference_as_percent_of_the_mean_size": 63.0, "mean_absolute_difference_in_changes_between_members_as_percent_of_their_mean_size": 0.0}, "r²SCAN against HSE06": {"on_each_member's_sign": {"agree": 3, "disagree": 0}, "on_each_pair's_order": {"agree": 2, "disagree": 0, "too_close_to_tell": 1}, "mean_difference": 0.0167, "mean_absolute_difference_as_percent_of_the_mean_size": 7.6, "mean_absolute_difference_in_changes_between_members_as_percent_of_their_mean_size": 28.6}}}]}